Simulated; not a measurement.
{"formula": "CsSb2F11", "space_group": "P2_1/c", "property": "Bader charges", "method": {"name": "r²SCAN, with Bader's analysis of the density", "program": "our DFT code", "known_error": "In our tests on over 100 crystals, our DFT code's and VASP's mean charges of an element differed by 0.01 e in the median, and by about 0.3 e at most, in perchlorates, where our DFT code's match a calculation with all the electrons."}, "notes": ["A Bader charge is not an oxidation state: in a salt it's usually smaller, and in an alloy it also counts how the atoms share the space.", "Our own script averages the atoms' charges, and gives any maximum of the density on a bond between two like atoms of a non-metal or metalloid to those atoms.", "The values leave out spin–orbit coupling.", "The remaining notes are on the crystal's structure and ground state.", "The gap of a halide in r²SCAN is typically 25 to 35% too narrow, by our tests."], "values": {"mean_charges_e": {"Cs": 0.97, "Sb": 3.39, "F": -0.71}, "mean_basin_volumes_Å3": {"Cs": 36.4, "Sb": 8.4, "F": 16.5}}, "structure": {"cell": {"a": 7.73, "b": 14.263, "c": 9.558, "beta": 114.52}, "sites": [["Cs", "4e", 0.2358, 0.1297, 0.2248], ["Sb", "4e", 0.2223, 0.6947, 0.807], ["Sb", "4e", 0.2349, 0.0486, 0.7585], ["F", "4e", 0.0081, 0.6284, 0.8438], ["F", "4e", 0.0199, 0.7369, 0.6267], ["F", "4e", 0.0831, 0.5513, 0.1467], ["F", "4e", 0.1489, 0.0244, 0.9127], ["F", "4e", 0.1779, 0.7038, 0.4125], ["F", "4e", 0.2412, 0.5851, 0.706], ["F", "4e", 0.2871, 0.0862, 0.592], ["F", "4e", 0.3468, 0.1596, 0.8627], ["F", "4e", 0.3826, 0.6398, 0.9947], ["F", "4e", 0.4162, 0.7433, 0.2758], ["F", "4e", 0.4537, 0.5254, 0.3445]], "relaxed_in": "r²SCAN", "starting_structure": "a calculated one from the Materials Project"}, "ground_state": {"method": "r²SCAN", "program": "our DFT code", "energy_above_hull_meV_per_atom": 0, "magnetic_order": "none"}, "notes_on_the_results": {"notes": ["The basins leave out 2% of the cell, where the density is under 0.001 electrons per bohr³."]}, "run_times": {"this_property": ["Our DFT code, r²SCAN single point with Bader charges (56 atoms, 48 k-points): 55 s on 16 vCPUs (AMD EPYC)."]}}